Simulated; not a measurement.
{"formula": "La3BiO7", "space_group": "Cmcm", "property": "surface energy and band edges", "of": {"face": "(0 0 1)", "termination": "half a plane of LaBi, with 2 O at 0.22 Å beneath it as cut"}, "method": {"name": "r²SCAN on a slab, with HSE06 for the band edges that are marked so", "program": "dft", "known_error": "In our tests on ten faces, ionisation energies were on average 0.4 eV off in HSE06 and 0.8 in r²SCAN, and up to 1.1 and 1.7 too low (MgO), and seven faces' affinities 0.3 and 0.4 eV off on average, and up to 0.9 and 1.2; the surface energy is untested."}, "notes": ["The band edges are the crystal's own, and leave out the face's states in the gap.", "The cut leaves half of one plane on each side, and a face that ends in a whole plane can have very different values.", "The cut breaks 18.2 La–O (2.46 to 2.76 Å) and 6.8 Bi–O (2.09 to 2.14 Å) bonds per nm², for the two new faces together.", "The slab is bare and stoichiometric. A learned potential (PET-OMat) chose its cut and starting positions, from which r²SCAN relaxed it, with its middle held. A reconstruction may have been missed.", "The remaining notes are on the crystal's structure and ground state.", "The gap in r²SCAN is typically 20 to 30% too narrow, by our tests."], "caution": "Some of these results are doubtful; see the notes after them.", "values": {"surface_energy_J_per_m2": 1.04, "ionisation_energy_eV": 5.33, "electron_affinity_eV": 3.5, "ionisation_energy_hse06_eV": 5.98, "electron_affinity_hse06_eV": 3.25, "gap_at_face_eV": 1.11, "filled_surface_states_above_valence_top_eV": 0.72, "tensile_surface_stress_averaged_over_directions_N_per_m": 0.4, "outer_atoms_move_out_from_slab_middle_A": {"La": -0.39, "Bi": 0.12}}, "structure": {"cell": {"a": 7.856, "b": 11.203, "c": 7.996}, "sites": [["La", "4a", 0, 0, 0], ["La", "8g", 0.2358, 0.2642, 0.25], ["Bi", "4b", 0, 0.5, 0], ["O", "4c", 0, 0.1349, 0.25], ["O", "4c", 0, 0.4314, 0.25], ["O", "4c", 0, 0.8718, 0.25], ["O", "16h", 0.198, 0.3763, 0.5275]], "relaxed_in": "r²SCAN", "starting_structure": "a calculated one from the Alexandria database", "slab": {"atoms": 132, "thickness_A": 24.0, "surface_cell": {"a": 7.86, "b": 11.2, "gamma": 90.0}}}, "ground_state": {"method": "r²SCAN", "program": "dft", "energy_above_hull_meV_per_atom": 0, "magnetic_order": "none"}, "notes_on_the_results": {"notes": ["Relaxing forms new O–O bonds of 1.48 Å.", "It moves O atoms by up to 2.3 Å, so the values are of a face that has rearranged, and may no longer end as it was cut.", "The values leave out spin–orbit coupling, which takes the crystal's gap from 1.83 to 1.86 eV, and can move both band edges.", "Another cut of this face gives 1.06 J/m², as the mean of its two sides."]}, "run_times": {"this_property": ["The learned potential PET-OMat, first guess at the structure, which DFT may not use (22 atoms): 9 s on 4 vCPUs (AMD EPYC).", "The learned potential PET-OMat, screening and relaxations of candidate slabs, 4 runs: from 2.5 min (at most 128 atoms, 1 face) to 6.9 min (at most 128 atoms, 13 faces) on 16 vCPUs, summing to 16 min.", "r²SCAN relaxation in a fixed cell, 3 runs (88 atoms, 6 k-points, cell with vacuum): from 44 s (7 steps) to 3.0 min (13 steps) on 16 vCPUs, summing to 4.5 min.", "r²SCAN single point, 5 runs: from 65 s (44 atoms, 24 k-points) to 4.4 min (88 atoms, 6 k-points, cell with vacuum) on 4 vCPUs, summing to 9.6 min.", "r²SCAN single point, 2 runs (88 atoms, cell with vacuum): 28 s (6 k-points) and 72 s (12 k-points) on 16 vCPUs.", "r²SCAN relaxation in a fixed cell, 9 runs (cell with vacuum): from 44 s (44 atoms, 9 k-points, 7 steps) to 5.8 min (132 atoms, 6 k-points, 10 steps) on 16 vCPUs, summing to 17 min.", "r²SCAN single point (132 atoms, 6 k-points, cell with vacuum): 5 s on one H100 GPU.", "r²SCAN single point, 17 runs (cell with vacuum): from 22 s (66 atoms, 9 k-points) to 3.6 min (132 atoms, 12 k-points) on 16 vCPUs, summing to 19 min.", "r²SCAN single point, 5 runs: from 20 s (22 atoms, 36 k-points) to 2.7 min (22 atoms, 616 k-points) on 4 vCPUs (Intel Xeon), summing to 5.6 min.", "r²SCAN single point with band energies, 6 runs (cell with vacuum): from 69 s (66 atoms, 9 k-points, bands at 13 k-points) to 7.1 min (132 atoms, 12 k-points, bands at 14 k-points) on 16 vCPUs (Intel Xeon), summing to 24 min.", "r²SCAN single point with band energies, 2 runs (22 atoms, bands at 1 k-point): 14 s (3×3×3 k-mesh) and 24 s (36 k-points) on 4 vCPUs (Intel Xeon).", "HSE06 single point with band energies (22 atoms, 36 k-points, bands at 1 k-point): 68 s on 16 vCPUs (Intel Xeon).", "HSE06 single point, 6 runs (cell with vacuum): from 54 s (44 atoms, 4 k-points) to 19 min (88 atoms, 6 k-points) on 16 vCPUs (Intel Xeon), summing to 33 min.", "Together these used 32 vCPU-hours and 5 s of an H100.", "These runs were for 7 cuts of its faces together."]}}